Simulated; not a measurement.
{"formula": "ZrTi2Si", "space_group": "Cmcm", "property": "orbital make-up of the electronic states", "method": {"name": "r²SCAN, with Löwdin's projections of the states", "program": "our DFT code", "known_error": "In our tests on 61 crystals, our DFT code and VASP agreed within 0.05 eV on a centre and 1 point on a share nine times in ten, but another choice of orbitals often changes a share by 10 to 60% of itself, and typically moves a centre by 0.1 eV, or by 0.3 for an early metal's d and 0.7 for a metal's p."}, "notes": ["Our DFT code projects the states on free atoms' orbitals, made orthogonal by Löwdin's method, and our own script averages over energy, so counts and shares are approximate.", "A shell's centre is the mean energy of the middle 80% of its filled states, over all its element's atoms, and its marks are the means around their 10% and 90% points. Its count includes its share of the bonds, so a formally empty shell has one too.", "Energies are from the Fermi level, and states are counted down to −17 eV. A shell may have gaps between its marks, so its centre is a mean and needn't be a level. Weight in a distant band can pull a mark far out, and the centre too.", "Densities of states are of both spins, and are converged to about 5%, except beside narrow peaks and in dips. Those at the Fermi level are averaged over about 0.1 eV, so beside a steep edge they take in its tail.", "The rest of the states lies in shells that aren't named, such as most elements' outer s, or in no orbital, as between the atoms. Most metals' empty p shells aren't projected on, so their neighbours' counts and shares take in part of that weight."], "structure": {"cell": {"a": 3.507, "b": 10.197, "c": 7.941}, "sites": [["Zr", "4c", 0, 0.0562, 0.25], ["Ti", "8f", 0, 0.3605, 0.0424], ["Si", "4c", 0, 0.7669, 0.25]], "relaxed_in": "r²SCAN", "starting_structure": "a calculated one from the Alexandria database"}, "values": {"filled_shells": {"Zr 4d": {"electrons_per_atom": 3.2, "centre_eV": -1.34, "lower_mark_eV": -4.0, "upper_mark_eV": -0.3}, "Ti 3d": {"electrons_per_atom": 2.9, "centre_eV": -1.14, "lower_mark_eV": -3.5, "upper_mark_eV": -0.2}, "Si 3p": {"electrons_per_atom": 3.2, "centre_eV": -2.71, "lower_mark_eV": -4.2, "upper_mark_eV": -0.9}}, "states_at_the_fermi_level_per_eV_per_atom": 0.93, "mean_states_per_eV_per_atom_in_ranges_from_the_fermi_level": {"−1.5 to 0 eV": 1.25, "−0.3 to 0 eV": 1.04, "0 to 0.3 eV": 0.85, "0 to 1.5 eV": 0.91}, "shares_at_the_fermi_level_percent": {"Ti 3d": 69, "Zr 4d": 20, "Si 3p": 3, "the rest": 8}, "states_at_the_fermi_level_per_eV_per_atom_of_its_element": {"Zr 4d": 0.76, "Ti 3d": 1.28, "Si 3p": 0.12}}, "ground_state": {"method": "r²SCAN", "program": "our DFT code", "energy_above_hull_meV_per_atom": 83, "magnetic_order": "none"}, "notes_on_the_results": {"notes": ["Within 1.5 eV of the Fermi level the density of states, per eV and atom and averaged over about 0.1 eV, is highest (1.80) at −0.65 eV. It stays above half of that from −1.08 to +0.13 eV. Within 1.5 eV of the Fermi level it is lowest (0.58) at +0.50 eV."]}, "run_times": {"this_property": ["Our DFT code, r²SCAN single point with density of states (8 atoms, 605 k-points, 3,600-point k-mesh for the density of states): 19 s on 16 vCPUs (AMD EPYC)."]}}